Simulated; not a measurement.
{"formula": "LaScPt2Si2", "space_group": "P-3m1", "property": "optical response and colour of a metal", "method": {"name": "r²SCAN", "program": "dft", "known_error": "In our tests on 21 metals, its reflectance near 633 nm missed the measured one by 4 percentage points in the median, but by 19 to 28 in copper, TiN and AuAl₂, and in an earlier test by 38 in VN."}, "notes": ["The spectrum is that of independent particles, without local fields or spin–orbit coupling. The free electrons' damping isn't calculated, but taken as 0.1 eV. The transitions between bands are smeared by 0.1 eV, and their lifetimes, which would smooth peaks and dips, are left out.", "A reflectance is a flat surface's at normal incidence, and the colour is that of its mirror reflection in daylight. They and ε are means over polarisations. The film is free-standing and has that mean ε, and the sunlight is AM1.5G. The sphere is far smaller than the wavelength, and a value for a range is a mean over photon energy.", "r²SCAN misplaces the f levels of La, so the transitions from or to them are unreliable.", "The lowest plasmon is taken as the first energy at which ε₁ rises through zero with an ε₂ under 2, or under 5 if that zero is sharp. The strongest peak of energy loss can lie far higher. Over 8 eV ε₁ often grazes zero, so the plasmon can be many eV wide, and another zero could have counted. Its energy hasn't been tested against measurement."], "structure": {"cell": {"a": 4.298, "c": 7.219}, "sites": [["La", "1a", 0, 0, 0], ["Sc", "1b", 0, 0, 0.5], ["Pt", "2d", "1/3", "2/3", 0.3085], ["Si", "2d", "1/3", "2/3", 0.6999]], "relaxed_in": "r²SCAN", "starting_structure": "a calculated one from the Alexandria database"}, "values": {"unscreened_plasma_energy_of_free_electrons_eV": 4.18, "least_unscreened_plasma_energy_over_polarisations_eV": 3.66, "polarisation_of_plasmon_and_onset": "across c", "lowest_plasmon_eV": 15.31, "interband_onset_eV": null, "reflectance_percent": {"450 nm": 41, "550 nm": 44, "633 nm": 42, "650 nm": 43}, "permittivity_at_633_nm": {"ε1": 3.1, "ε2": 13}, "interband_ε2": {"0.5 eV": 14, "0.75 eV": 22, "1 eV": 20, "1.25 eV": 20, "1.5 eV": 18, "2 eV": 12, "3 eV": 12, "5 eV": 9.6}, "colour_CIELAB": {"L*": 72, "a*": -3, "b*": 2, "C*": 4}, "sunlight_absorbed_by_an_opaque_piece_percent": 51, "daylight_through_a_10_nm_film_percent": 32, "width_of_hyperbolic_range_eV": 0.0, "absorption_of_a_small_sphere_in_water_um2_per_um3": {"400 to 700 nm": 16, "700 to 1350 nm": 7.3}, "mean_interband_ε2_from_800_to_2500_nm": 19}, "ground_state": {"method": "r²SCAN", "program": "dft", "energy_above_hull_meV_per_atom": 9, "magnetic_order": "none"}, "notes_on_the_results": {"notes": ["The free electrons' plasma energy is 4.18 eV (4.4 across c and 3.7 along c). The plasmon is given for light polarised across c, where the crystal conducts best. That polarisation's ε₁ first rises through zero at 1.70 eV, but with an ε₂ of 11 that is too damped to count as a plasmon. The lowest zero that is sharp, or has little loss, is the plasmon at 15.31 eV.", "Up to 8 eV, the mean ε₂ of the transitions between bands has a local peak of 23 at 0.8 eV. For light polarised across c, the ε₂ of the transitions between bands is already over 1 at 0.3 eV, the lowest energy that is looked at, so no onset is given. A clear window, in which it stays under 1 just above the plasmon, is looked for only where the plasmon lies under 5 eV.", "At 633 nm, by axis, ε is 4.5 + 11i across c and 0.15 + 17i along c. Depending on the polarisation, it reflects 38% across c and 51% along c, a contrast of 13 points.", "The absorption of a small sphere of it in water has no strong, clear peak between 0.5 and 5 eV, but rises to 44 μm² per μm³ by 5 eV. The sphere's plasmon needs ε₁ near −3.5 and a small ε₂.", "From 0.67 eV to 1.70 eV, ε₁ is negative for one polarisation and positive for another, and that is the widest of several such stretches. But to count as hyperbolic it has to be larger in size than ε₂ in both, and no such range is 0.05 eV wide. Within that stretch it comes nearest at 0.96 eV, where ε is −8.9 + 25i across c and 14 + 19i along c."]}, "run_times": {"this_property": ["r²SCAN single point with independent-particle optics (6 atoms, 600 k-points, 95 bands, k·p interpolation between the k-points): 62 s on 4 vCPUs (AMD EPYC)."]}}